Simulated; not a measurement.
{"material": "amorphous SiO₂/largely crystalline HfO₂ with an oxide layer of 75% Tc and 25% Na", "family": "dipole layers between amorphous silica and largely crystalline hafnia", "design": {"dopant": "Na", "codopant": "Tc", "share": 75}, "added_cations_1e14_per_cm2": {"Na": 1.81, "Tc": 5.44}, "method": "Learned potentials made this structure. NEP89 quenched the two films, and PET-MAD relaxed them, and then, with every mass set to 25 u, melted the middle of the stack at 5000 K, held it at 3200 K for 4.5 ps, cooled it to 1400 K in 9 ps and then to 100 K, and relaxed it. r²SCAN at 500 eV (PAW, Γ point, dipole correction) then relaxed it for up to 12 steps, towards 0.12 eV/Å. Atoms tagged 0 stayed where the potentials put them, and those tagged 2 moved as one body. The undoped stacks' and crystalline oxides' values were calculated beforehand in the DFT code, with the same PAW files. A threshold shift is the vacuum step of a blank, which is the same stack with a layer of HfO₂, less this stack's. In trials with Tc alone, no chain of bonds joined the silica to the hafnia in 8 of 11 cells. The shift of such a cell is that of two separate faces with the oxide between them, and not of a bonded gate stack.", "check_against_measurements": "This method missed its check: for six elements, differences between mean shifts were 0.32 V off, where 0.25 was allowed and predicting no change gives 0.44. That supports a large change's direction, and not its size. The other quantities are unchecked. No measured shift was compared for Na. No measured shift was compared for Tc.", "limits": "There is no silicon channel, gate metal or fixed charge, and the layer was put at the interface by hand. The potentials have no explicit long-range electrostatics. PET-MAD's energies favour large dipoles more than r²SCAN's do, so it probably exaggerates differences between layers. The slab's free faces can set its gap. The melt's height is fixed by an assumed volume for each oxide, which the added thickness mostly repeats.", "note": "This is one small glass. Its step scatters from glass to glass by 0.6 to 1.2 V, depending on the layer, so only the mean of many is a prediction. A state's shares are as the DFT code divides it among the atoms, and another division would give other shares.", "zero_of_the_shifts": "The blank only adds HfO₂ to HfO₂, which should shift nothing, yet its vacuum step lies 0.26 ± 0.05 V from that of the stack with no layer, for an unknown cause. So the zero of these shifts is unsure by about that much, and those from the blank were mostly more negative than the measured ones.", "r2SCAN": {"vacuum_step_hafnia_less_silica_eV": 0.503, "slab_gap_eV": 1.395, "highest_filled_state_shares": {"Si": 0.0, "O": 0.94, "Hf": 0.06, "Tc": 0.0, "Na": 0.0}, "lowest_empty_state_shares": {"Si": 0.0, "O": 0.53, "Hf": 0.02, "Tc": 0.45, "Na": 0.0}, "threshold_shift_V": -1.769, "largest_force_left_eV_per_angstrom": 0.091, "dopants": {"Na": {"effective_coordination_number": 3.89, "oxygen_bond_angstrom": 2.329, "share_of_its_oxygens_on_Si": 0.14, "share_of_its_oxygens_on_Hf": 0.57}, "Tc": {"effective_coordination_number": 4.12, "oxygen_bond_angstrom": 1.734, "share_of_its_oxygens_on_Si": 0.0, "share_of_its_oxygens_on_Hf": 0.48}}, "Si_O_Si_bridges": 47, "oxygens_on_one_Si": 1, "O_O_bonds": 0}, "structure_from_the_learned_potentials": {"cell_angstrom": [10.5, 10.5, 31.0], "elements": "Si O Si O O O O O O Si O O Si O O O Si O O O Si O O O Si O O O O O Si O Si Si Si Si Si Si O O O O O Si Si O O O Si O O Si O Si Si O O Si O Si O O O O Si O O O O O Si O O O O Hf O O O O Hf O O Hf O Hf Hf O O O O O Hf O Hf O Hf O Hf Hf Hf O Hf O Hf O Hf O Hf O O Hf O O Hf O Hf O O O O O O Hf Hf Hf Hf O O O O Hf O O O O O O O O O Hf O O Tc O O O O O Tc Tc O O O O Na O O O O O O O O Tc O O Tc O O Na Tc O", "tags": "110101100111101110000000111110101111000111001001001010011001101110010001122221121222121211112112111212122211222112112211121112211222222211112212111111111111111111111111111111", "positions_angstrom": [[9.087, 2.384, 11.112], [7.888, 1.852, 12.097], [9.562, 9.841, 6.33], [2.621, 7.015, 11.848], [8.583, 8.67, 5.722], [0.087, 2.094, 11.685], [2.93, 9.882, 11.948], [3.155, 3.699, 7.885], [9.185, 4.072, 5.626], [2.915, 5.499, 11.29], [3.575, 0.525, 9.717], [1.26, 4.546, 19.702], [7.775, 7.604, 9.485], [2.905, 9.26, 7.618], [4.924, 8.406, 12.356], [6.22, 2.644, 10.218], [3.36, 9.606, 9.074], [1.441, 1.63, 7.321], [7.373, 2.01, 5.805], [2.531, 6.176, 7.335], [7.741, 3.559, 6.256], [5.068, 5.57, 7.615], [2.299, 7.861, 5.395], [6.284, 1.317, 8.076], [3.635, 0.763, 11.439], [1.354, 2.838, 9.593], [8.414, 6.102, 9.352], [4.25, 4.956, 11.967], [10.331, 8.754, 12.613], [8.574, 0.166, 7.347], [9.112, 8.142, 11.894], [7.752, 3.458, 7.912], [6.362, 7.69, 12.15], [7.224, 2.338, 8.986], [5.83, 4.909, 12.269], [6.313, 2.194, 11.801], [7.122, 0.737, 6.82], [2.515, 6.272, 5.718], [0.587, 4.054, 7.341], [5.172, 1.011, 11.87], [5.965, 3.389, 12.847], [3.267, 5.572, 9.708], [2.121, 0.061, 5.417], [1.067, 1.28, 5.752], [8.424, 5.379, 10.812], [4.037, 5.784, 5.241], [10.129, 0.573, 5.418], [3.645, 8.375, 9.985], [3.575, 5.255, 8.169], [0.416, 9.106, 6.842], [2.417, 5.768, 17.657], [7.108, 8.424, 6.421], [8.613, 1.783, 9.662], [5.492, 5.781, 6.055], [1.964, 9.177, 6.292], [8.855, 8.534, 10.265], [7.641, 8.527, 12.628], [1.657, 3.068, 8.057], [7.347, 8.009, 7.981], [1.429, 2.89, 11.198], [6.873, 4.949, 11.038], [6.373, 9.893, 6.262], [6.196, 6.297, 13.003], [1.705, 4.451, 11.601], [3.484, 8.37, 11.68], [0.985, 2.749, 5.043], [1.237, 5.369, 5.17], [6.469, 7.546, 10.496], [6.233, 7.219, 5.789], [6.572, 4.59, 5.729], [0.334, 4.105, 5.74], [9.016, 6.453, 11.862], [2.301, 1.946, 20.505], [2.349, 8.196, 24.137], [0.586, 3.263, 25.952], [4.098, 7.083, 24.423], [5.844, 5.676, 23.938], [0.587, 1.59, 22.322], [4.357, 2.88, 16.52], [7.602, 0.456, 25.888], [4.282, 2.669, 20.384], [4.094, 3.267, 25.95], [0.593, 0.454, 25.894], [4.092, 1.832, 24.425], [6.899, 6.914, 15.587], [0.598, 7.08, 24.43], [9.421, 5.579, 21.787], [7.59, 3.266, 25.948], [3.764, 4.322, 19.185], [5.585, 9.098, 20.157], [4.074, 6.801, 22.319], [0.691, 9.603, 22.147], [9.34, 4.416, 25.525], [3.992, 0.501, 14.42], [5.654, 5.403, 21.818], [2.336, 0.419, 23.94], [3.927, 8.102, 20.676], [4.065, 9.52, 22.138], [5.657, 10.257, 18.527], [2.34, 4.415, 25.525], [9.292, 10.493, 21.815], [5.842, 2.947, 24.13], [0.432, 2.788, 20.678], [4.091, 5.707, 25.891], [0.588, 1.829, 24.423], [4.104, 8.515, 25.952], [0.618, 8.26, 20.607], [0.531, 6.905, 22.295], [5.843, 4.417, 25.519], [7.598, 8.516, 25.949], [5.849, 8.199, 24.128], [6.012, 10.433, 21.843], [9.462, 1.422, 20.316], [9.341, 5.676, 23.944], [2.237, 5.434, 21.869], [6.919, 8.93, 17.549], [9.351, 9.668, 25.521], [9.352, 8.197, 24.136], [6.136, 3.593, 21.152], [0.61, 4.28, 22.129], [2.341, 9.442, 20.212], [0.603, 8.512, 25.957], [2.318, 6.764, 20.347], [2.395, 0.302, 21.833], [7.666, 2.522, 20.316], [7.593, 1.832, 24.419], [5.851, 9.665, 25.52], [9.054, 3.956, 20.685], [7.53, 6.222, 22.107], [5.846, 0.423, 23.938], [7.589, 5.708, 25.897], [7.598, 7.082, 24.424], [4.095, 0.456, 25.893], [2.339, 2.944, 24.14], [9.347, 0.422, 23.933], [2.334, 5.671, 23.942], [5.122, 6.266, 20.055], [7.608, 9.446, 22.255], [3.958, 7.704, 18.498], [3.797, 4.247, 21.789], [0.592, 5.704, 25.902], [2.35, 9.665, 25.525], [7.612, 1.572, 22.223], [9.34, 2.95, 24.131], [9.748, 1.856, 17.43], [4.286, 1.529, 22.122], [6.423, 1.078, 16.957], [9.222, 3.991, 10.888], [4.295, 1.129, 19.047], [6.895, 3.68, 16.013], [3.278, 9.908, 15.488], [4.079, 5.921, 18.42], [6.667, 0.794, 19.985], [9.324, 7.909, 16.362], [0.676, 2.248, 18.367], [2.711, 2.033, 11.714], [10.463, 9.116, 14.756], [8.37, 2.622, 18.193], [7.83, 6.295, 18.098], [6.029, 3.2, 18.766], [3.158, 8.387, 14.75], [9.56, 0.184, 17.333], [10.256, 5.29, 17.459], [0.84, 7.687, 18.403], [5.172, 5.578, 17.214], [5.948, 2.763, 17.041], [9.898, 2.428, 15.861], [9.485, 9.196, 20.284], [7.758, 7.496, 16.907], [4.192, 9.854, 16.989], [10.051, 6.421, 20.028], [2.241, 0.473, 18.379], [0.772, 5.936, 18.604], [1.685, 10.432, 15.891]]}, "structure_after_r2SCAN": {"cell_angstrom": [10.5, 10.5, 31.0], "elements": "Si O Si O O O O O O Si O O Si O O O Si O O O Si O O O Si O O O O O Si O Si Si Si Si Si Si O O O O O Si Si O O O Si O O Si O Si Si O O Si O Si O O O O Si O O O O O Si O O O O Hf O O O O Hf O O Hf O Hf Hf O O O O O Hf O Hf O Hf O Hf Hf Hf O Hf O Hf O Hf O Hf O O Hf O O Hf O Hf O O O O O O Hf Hf Hf Hf O O O O Hf O O O O O O O O O Hf O O Tc O O O O O Tc Tc O O O O Na O O O O O O O O Tc O O Tc O O Na Tc O", "tags": "110101100111101110000000111110101111000111001001001010011001101110010001122221121222121211112112111212122211222112112211121112211222222211112212111111111111111111111111111111", "positions_angstrom": [[9.101, 2.428, 11.114], [7.889, 1.923, 12.096], [9.562, 9.841, 6.33], [2.595, 7.036, 11.812], [8.583, 8.67, 5.722], [0.096, 2.124, 11.692], [2.91, 9.892, 11.847], [3.155, 3.699, 7.885], [9.185, 4.072, 5.626], [2.928, 5.521, 11.287], [3.617, 0.538, 9.686], [0.721, 5.027, 19.357], [7.746, 7.604, 9.494], [2.905, 9.26, 7.618], [4.903, 8.406, 12.353], [6.221, 2.69, 10.209], [3.39, 9.615, 9.064], [1.441, 1.63, 7.321], [7.373, 2.01, 5.805], [2.531, 6.176, 7.335], [7.741, 3.559, 6.256], [5.068, 5.57, 7.615], [2.299, 7.861, 5.395], [6.284, 1.317, 8.076], [3.654, 0.778, 11.423], [1.322, 2.861, 9.586], [8.39, 6.107, 9.364], [4.292, 5.045, 11.947], [10.309, 8.922, 12.514], [8.574, 0.166, 7.347], [9.106, 8.218, 11.857], [7.752, 3.458, 7.912], [6.354, 7.709, 12.182], [7.223, 2.345, 8.992], [5.849, 4.939, 12.323], [6.308, 2.23, 11.794], [7.122, 0.737, 6.82], [2.515, 6.272, 5.718], [0.587, 4.054, 7.341], [5.204, 1.012, 11.826], [5.91, 3.394, 12.85], [3.27, 5.571, 9.7], [2.121, 0.061, 5.417], [1.067, 1.28, 5.752], [8.457, 5.413, 10.839], [4.037, 5.784, 5.241], [10.129, 0.573, 5.418], [3.69, 8.376, 9.959], [3.575, 5.255, 8.169], [0.416, 9.106, 6.842], [1.824, 6.236, 17.308], [7.108, 8.424, 6.421], [8.614, 1.804, 9.672], [5.492, 5.781, 6.055], [1.964, 9.177, 6.292], [8.816, 8.572, 10.226], [7.637, 8.57, 12.6], [1.657, 3.068, 8.057], [7.347, 8.009, 7.981], [1.438, 2.912, 11.19], [6.933, 4.947, 11.127], [6.373, 9.893, 6.262], [6.236, 6.323, 13.058], [1.731, 4.463, 11.602], [3.474, 8.378, 11.658], [0.985, 2.749, 5.043], [1.237, 5.369, 5.17], [6.458, 7.53, 10.52], [6.233, 7.219, 5.789], [6.572, 4.59, 5.729], [0.334, 4.105, 5.74], [9.063, 6.526, 11.836], [1.773, 2.406, 20.182], [1.802, 8.652, 23.823], [0.039, 3.718, 25.638], [3.551, 7.538, 24.11], [5.296, 6.132, 23.624], [0.046, 2.045, 22.001], [3.866, 3.579, 15.99], [7.055, 0.912, 25.575], [3.814, 3.088, 19.998], [3.547, 3.722, 25.636], [0.045, 0.909, 25.581], [3.545, 2.287, 24.111], [5.96, 8.175, 15.314], [0.051, 7.535, 24.116], [8.885, 6.043, 21.489], [7.043, 3.721, 25.634], [3.267, 4.807, 18.828], [4.957, 9.722, 19.76], [3.519, 7.268, 21.996], [0.153, 10.053, 21.854], [8.793, 4.871, 25.211], [3.59, 0.816, 14.044], [5.111, 5.902, 21.481], [1.789, 0.875, 23.626], [3.395, 8.592, 20.336], [3.515, 9.973, 21.846], [5.063, 10.933, 18.165], [1.793, 4.87, 25.211], [8.754, 10.956, 21.506], [5.295, 3.403, 23.816], [-0.091, 3.251, 20.368], [3.543, 6.162, 25.577], [0.041, 2.285, 24.109], [3.557, 8.97, 25.638], [0.086, 8.73, 20.304], [-0.012, 7.36, 21.981], [5.296, 4.872, 25.205], [7.05, 8.971, 25.636], [5.301, 8.655, 23.814], [5.397, 10.938, 21.545], [8.907, 1.893, 20.02], [8.794, 6.131, 23.63], [1.724, 5.9, 21.549], [6.698, 9.777, 17.479], [8.804, 10.123, 25.207], [8.804, 8.653, 23.822], [5.622, 4.131, 20.787], [0.083, 4.741, 21.796], [1.8, 9.928, 19.903], [0.056, 8.968, 25.643], [1.783, 7.241, 20.026], [1.84, 0.773, 21.524], [7.153, 3.022, 20.033], [7.046, 2.287, 24.105], [5.304, 10.12, 25.206], [8.524, 4.442, 20.352], [6.994, 6.697, 21.798], [5.298, 0.878, 23.624], [7.042, 6.164, 25.583], [7.051, 7.538, 24.11], [3.548, 0.912, 25.579], [1.792, 3.399, 23.826], [8.799, 0.878, 23.62], [1.787, 6.127, 23.628], [4.582, 6.8, 19.713], [7.03, 9.957, 21.849], [3.36, 8.187, 18.166], [3.268, 4.706, 21.396], [0.045, 6.16, 25.588], [1.802, 10.12, 25.211], [7.081, 2.06, 21.894], [8.793, 3.405, 23.818], [9.243, 2.433, 16.997], [3.725, 1.998, 21.792], [5.821, 1.675, 16.543], [9.267, 4.028, 10.871], [3.588, 1.718, 18.432], [6.482, 4.269, 15.648], [2.948, 10.2, 15.143], [3.494, 6.413, 18.084], [5.687, 1.605, 19.772], [8.66, 8.465, 15.847], [0.104, 2.768, 18.038], [2.736, 2.059, 11.646], [10.056, 9.662, 14.58], [7.814, 2.942, 17.868], [7.067, 6.971, 17.546], [5.508, 3.806, 18.316], [2.791, 8.696, 14.392], [9.216, 0.777, 16.646], [9.652, 5.785, 17.158], [0.264, 8.171, 18.09], [4.565, 6.13, 16.845], [5.418, 3.389, 16.604], [9.379, 3.254, 15.542], [8.976, 9.685, 19.957], [7.109, 8.329, 16.544], [3.971, 10.101, 16.554], [9.504, 6.894, 19.721], [1.541, 0.897, 18.05], [0.194, 6.419, 18.284], [1.4, 10.738, 15.665]]}, "run_times": ["melt and quench of 2 cells with the learned potential PET-MAD, 64 runs (174 atoms): 2,402 to 5,936 s each on 4 vCPUs (AMD EPYC, Intel Xeon).", "r²SCAN relaxation, 128 runs (174 atoms): 200 to 1,229 s each on 16 vCPUs (AMD EPYC, Intel Xeon).", "HSE06 single point, 3 runs (174 atoms): 1,116 to 1,695 s each on 16 vCPUs (Intel Xeon)."]}